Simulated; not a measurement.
{"formula": "YRuO4", "space_group": "P2_1/c", "property": "band gap and magnetic moments under pressure", "method": {"name": "r²SCAN, from cells of slightly less and more volume with the shape and atoms relaxed, at 0 K", "program": "dft", "known_error": "In our tests of r²SCAN on nine mostly stiff crystals without moments, the gap's dE/d ln V was on average 1.0 eV from the measured one and its dE/dP 7 meV per GPa, though a soft crystal's error per GPa can be many times that, and those tests say nothing of a magnet's slopes."}, "notes": ["The remaining notes are on the crystal's structure and ground state.", "r²SCAN can choose the wrong magnetic order, or give one to a crystal that really has none."], "caution": "Some of these results are doubtful; see the notes after them.", "values": {"gap_slope_with_pressure_meV_per_GPa": -4.4, "gap_slope_with_log_volume_eV": 0.74, "least_direct_gap_slope_with_log_volume_eV": 0.74, "log_moment_slope_with_log_volume": 0.3, "hydrostatic_bulk_modulus_GPa": 167}, "structure": {"cell": {"a": 7.444, "b": 5.297, "c": 7.377, "beta": 99.27}, "sites": [["Y", "4e", 0.1546, 0.218, 0.3945], ["Ru", "4e", 0.3365, 0.7286, 0.1975], ["O", "4e", 0.1113, 0.5184, 0.1746], ["O", "4e", 0.1833, 0.0046, 0.1221], ["O", "4e", 0.3309, 0.6351, 0.9436], ["O", "4e", 0.4373, 0.0997, 0.8017]], "relaxed_in": "r²SCAN", "starting_structure": "a calculated one from the Alexandria database"}, "ground_state": {"method": "r²SCAN", "program": "dft", "energy_above_hull_meV_per_atom": 0, "band_gap_eV": 0.8, "magnetic_order": "antiferromagnetic"}, "notes_on_the_results": {"notes": ["With 2% less and more volume (steps of 0.02 in ln V), and the shape and atoms relaxed, in the same magnetic order, the pressure changes by +3.49 and −3.19 GPa, which is a bulk modulus of 167 GPa. Each 1% of volume changes a by 0.50%, b by 0.25% and c by 0.28%, and the angles too.", "The r²SCAN gap changes by −17 meV when squeezed and by +12 meV when stretched, so dE/d ln V is 0.74 eV and dE/dP is −4.4 meV per GPa.", "The gap stays direct, so the least direct gap has nearly the same slope.", "The integral of the spin density's size, which is 0.40 μB per atom, changes by −0.63% when squeezed and by +0.58% when stretched, so d ln m/d ln V is 0.30.", "In this method a strain lowers the structure's energy, so it is mechanically unstable, and these results are for it with its symmetry kept.", "A slope of under 1 eV in the volume is within the method's error, so even its sign is unsure.", "The remaining notes are on the crystal's structure and ground state.", "Without a U, the gap in r²SCAN of a compound with moments on an open d shell can be several times too narrow.", "The ground state leaves out spin–orbit coupling, which is strong on Ru, and can change or remove the moments, and with them the order and any gap."]}, "run_times": {"this_property": ["r²SCAN relaxation in a fixed cell, 7 runs (48 atoms, 64 k-points, spin-polarised): from 49 s (2 steps) to 1.7 min (6 steps) on 16 vCPUs (AMD EPYC), summing to 8.7 min.", "r²SCAN single point with band energies, 3 runs (48 atoms, 64 k-points, bands at 35 k-points, spin-polarised): 50 to 79 s each on 16 vCPUs (AMD EPYC), summing to 3.0 min.", "Together these used 3.1 vCPU-hours."]}}